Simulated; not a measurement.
{"formula": "CeGa2Al2", "space_group": "I4/mmm", "property": "relaxed structure and formation energy", "method": {"name": "r²SCAN", "program": "dft", "known_error": "On alloys and other crystals with few anions or none in our tests, it missed measured formation enthalpies by 0.05 eV per atom and volumes by 1.5% on average."}, "notes": ["A learned potential took the relaxation's first steps, and DFT finished it. No distortion of lower symmetry was looked for, except any that an order of spins or orbitals brings, so the crystal may be unstable against one.", "The hull is built from a list of measured and predicted phases of these elements, in the same method. Most of those were relaxed by a learned potential and then loosely by DFT, which in a few left the potential's cell as it was.", "The states at the Fermi level are averaged over about 0.1 eV.", "The formation energy is relative to fcc Ce, α-Ga and fcc Al.", "Our list of phases has no other structure of this formula, so none was compared.", "r²SCAN leaves the 4f electron of trivalent Ce at the Fermi level, which can make an insulator a metal. A partly filled 4f shell has several states in r²SCAN, and a calculation can end in one that is up to 0.1 eV per atom above the lowest.", "r²SCAN can give a metal moments that are too large, or that the real one lacks, and can choose the wrong order.", "The moment on Ce is the spin alone, without the orbital moment, which opposes the spin and is usually larger."], "caution": "Some of these results are doubtful; see the notes after them.", "structure": {"cell": {"a": 4.216, "c": 11.129}, "sites": [["Ce", "2a", 0, 0, 0], ["Ga", "4e", 0, 0, 0.3871], ["Al", "4d", 0, 0.5, 0.25]], "relaxed_in": "r²SCAN", "before_relaxation": {"source": "a calculated one from the Materials Project", "space_group": "I4/mmm", "cell": {"a": 4.182, "c": 11.204}, "sites": [["Ce", "2a", 0, 0, 0], ["Ga", "4e", 0, 0, 0.3878], ["Al", "4d", 0, 0.5, 0.25]]}}, "values": {"formation_energy_eV_per_atom": -0.512, "energy_above_hull_meV_per_atom": 0, "cohesive_energy_eV_per_atom": 3.88, "band_gap_eV": 0.0, "states_at_fermi_level_per_eV_per_atom": 0.54, "unenhanced_sommerfeld_coefficient_mJ_per_K2_per_mol_of_atoms": 1.27, "density_g_per_cm3": 5.6, "volume_Å3_per_atom": 19.78, "magnetic_order": "ferromagnetic", "kind_of_order_is_decided_in_this_method": false, "net_moment_μB_per_formula_unit": 1.19, "dimensions_of_bonding": 3, "is_polar": false, "nearest_neighbours_Å": {"Ga–Ga": 2.51, "Ga–Al": 2.6, "Ce–Ga": 3.24}, "neighbours": {"Ce": "8 Ga at 3.24 Å and 8 Al at 3.49 Å", "Ga": "1 Ga at 2.51 Å, 4 Al at 2.60 Å and 4 Ce at 3.24 Å", "Al": "4 Ga at 2.60 Å, 4 Al at 2.98 Å and 4 Ce at 3.49 Å [distorted cuboctahedron]"}, "lowest_mixture_of_other_formulas": [{"formula": "Ce3Ga8", "space_group": "Immm", "share_of_atoms": 0.55, "formation_energy_eV_per_atom": -0.658, "structure_is_from": "Alexandria"}, {"formula": "Ce3Al11", "space_group": "Immm", "share_of_atoms": 0.233, "formation_energy_eV_per_atom": -0.395, "structure_is_from": "the Materials Project"}, {"formula": "Al", "share_of_atoms": 0.217}], "energy_above_that_mixture_meV_per_atom": -58}, "measured": ["Measured: Sommerfeld coefficient 16 mJ/(K²·mol of atoms).", "Measured: band gap 0 eV (a metal, no gap)."], "notes_on_the_results": {"notes": ["The relaxed crystal is itself among the listed phases, one from the Materials Project, and the Materials Project or the COD lists a sample in its space group.", "The magnetic order is undecided, since the lowest states are too close to rank with confidence.", "A distortion to a lower symmetry strains the crystal by up to 0.2%, which is averaged out in the structure that is given."]}, "run_times": {"relaxation_and_ground_state": ["r²SCAN single point, 7 runs: from 10 s (5 atoms, 512 k-points, light settings) to 47 s (10 atoms, 256 k-points, spin-polarised, light settings) on 4 vCPUs (AMD EPYC), summing to 3.6 min.", "r²SCAN single point, 5 runs (spin-polarised): from 36 s (10 atoms, 288 k-points, light settings) to 4.2 min (10 atoms, 480 k-points) on 16 vCPUs (AMD EPYC), summing to 10 min.", "r²SCAN relaxation (5 atoms, 400 k-points, spin-polarised, 5 steps): 53 s on 4 vCPUs (AMD EPYC).", "r²SCAN relaxation, 3 runs (10 atoms, spin-polarised): from 2.0 min to 3.2 min (both of those: 480 k-points, 4 steps) on 16 vCPUs, summing to 7.3 min.", "r²SCAN single point with band energies, 2 runs (5 atoms, 864 k-points, bands at 554 k-points, spin-polarised): 2.5 to 3.4 min each on 16 vCPUs (AMD EPYC).", "Together these used 6.5 vCPU-hours."]}}